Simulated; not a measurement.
{"formula": "MnUO4", "space_group": "Imma", "property": "orbital make-up of the electronic states", "method": {"name": "r²SCAN+U (U = 1.7 eV on Mn and 1 eV on uranium), with Löwdin's projections of the states", "program": "dft", "known_error": "We haven't tested it with a U on an f shell, and without a U another choice of orbitals often changes a share by 10 to 60% of itself, and typically moves a centre by 0.1 eV, or by 0.3 for an early metal's d and 0.7 for a metal's p."}, "notes": ["The DFT code projects the states on free atoms' orbitals, made orthogonal by Löwdin's method, and our own script averages over energy, so counts and shares are approximate.", "A shell's centre is the mean energy of the middle 80% of its filled states, over all its element's atoms, and its marks are the means around their 10% and 90% points. Its count includes its share of the bonds, so a formally empty shell has one too.", "What a shell has below the lowest energy that is counted, as in the 2s bands of N, O and F, is left out, so its count can be short.", "Energies are from the valence-band top, and states are counted down to −12 eV. A shell may have gaps between its marks, so its centre is a mean and needn't be a level. Weight in a distant band can pull a mark far out, and the centre too.", "The U lowers the filled states of the shell that it acts on and raises the empty ones, so these figures depend on its size.", "In reality the 5f states of U are much changed by spin–orbit coupling and by correlation, which are left out, so their figures are only a rough guide.", "The shares of the highest filled and the lowest empty state are means over any states that are degenerate with them. Those within 0.3 eV can differ, since a flatter band nearby can outweigh that state.", "The rest of the states lies in shells that aren't named, such as most elements' outer s, or in no orbital, as between the atoms. Most metals' empty p shells aren't projected on, so their neighbours' counts and shares take in part of that weight.", "The d shell of U is wide enough to take in part of the neighbours' states, so its weight in the filled states can be too high.", "The remaining notes are on the crystal's structure and ground state.", "In our tests on oxides of divalent Mn or Ni, the gap in r²SCAN with a U was mostly too narrow, by up to 1.8 eV.", "With spin–orbit coupling a gap in r²SCAN+U is usually too narrow, so it needn't be nearer the real one than the gap without.", "r²SCAN+U can choose the wrong magnetic order, or give one to a crystal that really has none."], "values": {"filled_shells": {"Mn 3d": {"electrons_per_atom": 5.1, "centre_eV": -2.92, "lower_mark_eV": -5.3, "upper_mark_eV": -0.9}, "U 6d": {"electrons_per_atom": 1.6, "centre_eV": -4.91, "lower_mark_eV": -6.1, "upper_mark_eV": -2.8}, "U 5f": {"electrons_per_atom": 2.4, "centre_eV": -3.24, "lower_mark_eV": -4.9, "upper_mark_eV": -1.3}, "O 2p": {"electrons_per_atom": 4.7, "centre_eV": -3.84, "lower_mark_eV": -5.7, "upper_mark_eV": -2.0}}, "shares_within_0.3_eV_of_the_valence_band_top_percent": {"Mn 3d": 44, "O 2p": 35, "U 5f": 15, "U 6d": 2, "the rest": 4}, "shares_within_0.3_eV_of_the_conduction_band_bottom_percent": {"U 5f": 97, "O 2p": 2, "the rest": 1}, "shares_of_the_highest_filled_state_percent": {"Mn 3d": 48, "O 2p": 45, "U 6d": 1, "U 5f": 1, "the rest": 4}, "shares_of_the_lowest_empty_state_percent": {"U 5f": 97, "O 2p": 2, "the rest": 1}, "other_spins_edge_below_the_valence_band_top_eV": 1.47, "other_spins_edge_above_the_conduction_band_bottom_eV": 0.11, "top_and_bottom_have_opposite_spins": false}, "structure": {"cell": {"a": 6.649, "b": 7.007, "c": 6.726}, "sites": [["Mn", "4a", 0, 0, 0], ["U", "4e", 0, 0.25, 0.4823], ["O", "8h", 0, 0.0137, 0.6907], ["O", "8i", 0.2063, 0.25, 0.0188]], "relaxed_in": "r²SCAN+U (U = 1.7 eV on Mn and 1 eV on uranium)", "starting_structure": "a measured one from the Crystallography Open Database"}, "ground_state": {"method": "r²SCAN+U", "program": "dft", "energy_above_hull_meV_per_atom": 17, "magnetic_order": "ferromagnetic"}, "run_times": {"this_property": ["r²SCAN+U single point with density of states (12 atoms, 6×6×6 k-mesh, 12×12×12 k-mesh for the density of states, spin-polarised): 38 s on 16 vCPUs (AMD EPYC)."]}}